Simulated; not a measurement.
{"formula": "V4O3F9", "space_group": "P1", "property": "magnetic ground state among collinear orders", "method": {"name": "r²SCAN+U (U = 1 eV on V)", "program": "dft", "known_error": "On oxides and halides with a U in our tests, it told rightly whether a magnet has a net moment or is an antiferromagnet in 158 of 184, missed measured ordered moments by 0.3 μB on average, and gave an order to 10 of 11 that really have none. Its competing phases and elements may have used any of our builds. Put on one zero, their energies agreed within 0.13 meV per atom in nine of ten, but about one magnetic run in fifty ended in another state."}, "notes": ["The moments are spins alone, and a site's is that within a sphere whose radius is about 0.4 of its atom's shortest bond.", "A label such as V1 counts that element's sites, in the structure's order.", "In our tests on five chlorides and bromides, the gap in r²SCAN with a U was up to 1.5 eV too narrow. We have tested no fluoride, whose gap may be several eV too narrow."], "caution": "Some of these results are doubtful; see the notes after them.", "values": {"magnetic_order": "ferrimagnetic", "kind_of_order_is_decided_in_this_method": false, "net_moment_μB_per_formula_unit": 0.0, "site_moments_μB": {"V1": 0.87, "V2": -0.84, "V3": 1.34, "V4": -0.82, "V5": 0.85, "V6": -1.38, "V7": -0.85, "V8": 0.83, "O1": -0.16, "O2": -0.18, "O3": 0.18, "O4": -0.18, "O5": 0.17, "O6": 0.16}, "list_of_orders": [{"order": "spins opposed in none of the V3–V5 pairs at 3.46 Å, none of the V5–V8 pairs at 3.50 Å, none of the V1–V7 pairs at 3.62 Å, none of the V3–V5 pairs at 3.69 Å, all of the V2–V8 pairs at 3.72 Å and all at 3.75 Å", "energy_meV_per_magnetic_atom": -0.9}, {"order": "the ground state's order (spins opposed in none of the V3–V5 pairs at 3.46 Å, none of the V5–V8 pairs at 3.50 Å, all of the V1–V7 pairs at 3.62 Å, none of the V3–V5 pairs at 3.69 Å, all of the V2–V8 pairs at 3.72 Å and all at 3.75 Å)", "energy_meV_per_magnetic_atom": -0.8}, {"order": "parallel spins", "energy_meV_per_magnetic_atom": 0}, {"order": "spins opposed in all of the V3–V5 pairs at 3.46 Å, all of the V5–V8 pairs at 3.50 Å, all of the V1–V7 pairs at 3.62 Å, all of the V3–V5 pairs at 3.69 Å, all of the V2–V8 pairs at 3.72 Å and all at 3.75 Å", "energy_meV_per_magnetic_atom": 68}]}, "structure": {"cell": {"a": 5.095, "b": 5.293, "c": 17.176, "alpha": 89.39, "beta": 81.5, "gamma": 61.18}, "sites": [["V", "1a", 0, 0, 0], ["V", "1a", 0.0205, 0.4969, 0.4973], ["V", "1a", 0.2963, 0.3619, 0.1223], ["V", "1a", 0.3224, 0.8676, 0.6212], ["V", "1a", 0.517, 0.7261, 0.2407], ["V", "1a", 0.5417, 0.2295, 0.747], ["V", "1a", 0.7681, 0.5902, 0.8714], ["V", "1a", 0.8086, 0.096, 0.3626], ["O", "1a", 0.1006, 0.9553, 0.2904], ["O", "1a", 0.4401, 0.5851, 0.1667], ["O", "1a", 0.4358, 0.062, 0.6651], ["O", "1a", 0.6404, 0.1911, 0.039], ["O", "1a", 0.6443, 0.3997, 0.8308], ["O", "1a", 0.6613, 0.6821, 0.5392], ["F", "1a", 0.0146, 0.8035, 0.434], ["F", "1a", 0.0214, 0.2951, 0.936], ["F", "1a", 0.0644, 0.6613, 0.0588], ["F", "1a", 0.0894, 0.1502, 0.5526], ["F", "1a", 0.1209, 0.4645, 0.7884], ["F", "1a", 0.1346, 0.1308, 0.0846], ["F", "1a", 0.1654, 0.6238, 0.5779], ["F", "1a", 0.4544, 0.7705, 0.9612], ["F", "1a", 0.46, 0.2669, 0.4514], ["F", "1a", 0.52, 0.0467, 0.1856], ["F", "1a", 0.5226, 0.532, 0.683], ["F", "1a", 0.546, 0.4298, 0.3106], ["F", "1a", 0.5572, 0.9332, 0.8145], ["F", "1a", 0.6089, 0.8944, 0.3303], ["F", "1a", 0.9482, 0.3364, 0.4079], ["F", "1a", 0.9538, 0.5152, 0.2111], ["F", "1a", 0.9582, 0.8174, 0.9113], ["F", "1a", 0.9579, 0.9953, 0.7032]], "relaxed_in": "r²SCAN+U (U = 1 eV on V)", "starting_structure": "a calculated one from the Materials Project"}, "ground_state": {"method": "r²SCAN+U", "program": "dft", "energy_above_hull_meV_per_atom": 2}, "notes_on_the_results": {"notes": ["By their coarse meshes of k-points, the list's energies can be several meV off.", "The magnetic order is undecided, since the lowest states are too close to rank with confidence. One of them has a net moment of 5.0 μB per formula unit, and the values are for another. Spins are parallel out to 3.53 Å, and opposed in all of the V1–V7 pairs at 3.62 Å and in none of the V3–V5 pairs at 3.69 Å. The pairs that O or F bridges at over 140° are V–O–V at 3.46 to 3.53 Å (155 to 161°), all parallel; and V–F–V at 3.69 to 3.89 Å (144 to 155°), 29% opposed.", "This is the lowest state found from 54 collinear starts. The list's distances and energies, per V, are from rougher runs with fewer k-points, on the structure relaxed from parallel spins. With the full k-points, and relaxed only where that promised a gain, this state lies 0.8 meV per V below parallel spins. Relaxing this order promised next to no gain, so its structure is the one to which the parallel start relaxed. The order that is lowest in the list has no final run to set against this one, so the pattern of the opposed spins is in doubt. In the rougher runs, an opposed order at +0.6 meV per V has a gap in r²SCAN+U that is 0.28 eV wider than parallel spins'. The list leaves out further states, from +0.1 up.", "The electrons with a U may settle in several states, and this is the lowest that a search found in this cell."]}}